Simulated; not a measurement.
{"formula": "GaAl3As4", "space_group": "P-43m", "property": "quasiparticle band gap", "method": {"name": "G₀W₀ from r²SCAN, without phonons or spin–orbit coupling, but for the values that name the coupling", "program": "dft", "known_error": "In our tests on 44 semiconductors without heavy atoms, none an oxide, G₀W₀ from r²SCAN missed the measured band gap by 0.15 eV on average, and was more often too wide."}, "notes": ["For the gap with spin–orbit coupling, each band edge is moved as the coupling moves it in r²SCAN.", "The DFT code gives the quasiparticle levels, and our own scripts extrapolate them in plane waves and k-points and interpolate them onto a denser mesh of k-points."], "values": {"band_gap_eV": 2.17, "gap_type": "indirect", "valence_top_at": "Γ", "conduction_bottom_at": "R", "least_direct_gap_eV": 2.37, "least_direct_gap_at": "Γ", "numerical_error_eV": 0.06, "quasiparticle_weight_at_valence_top": 0.78, "quasiparticle_weight_at_conduction_bottom": 0.79, "gap_between_the_same_states_in_r²SCAN_eV": 1.52, "gap_between_the_same_states_with_bare_exchange_eV": 6.8, "band_gap_with_spin_orbit_eV": 2.08, "least_direct_gap_with_spin_orbit_eV": 2.27}, "measured": ["Measured on Ga0.25Al0.75As (alloy, F-43m): band gap 2.0 eV (300 K, indirect, Schottky barrier photoresponse).", "Measured on Ga0.25Al0.75As (alloy, F-43m): smallest direct gap 2.42 eV (300 K, Schottky barrier photoresponse)."], "structure": {"cell": {"a": 5.677}, "sites": [["Ga", "1a", 0, 0, 0], ["Al", "3c", 0, 0.5, 0.5], ["As", "4e", 0.2504, 0.2504, 0.2504]], "relaxed_in": "r²SCAN", "starting_structure": "an ordered model of a disordered alloy, made by putting other elements into a structure from the Materials Project or the Crystallography Open Database and relaxing it with the learned potential PET-OMat"}, "ground_state": {"method": "r²SCAN", "program": "dft", "energy_above_hull_meV_per_atom": 3, "band_gap_eV": 1.52, "magnetic_order": "none"}, "notes_on_the_results": {"notes": ["On 54 k-points, with the screening and the empty bands cut off at 100 eV, G₀W₀'s gap is an unconverged 2.13 eV. Extrapolating the mesh, from 32 and 54 points, changes that by +0.02 eV. Extrapolating the basis, by runs with harder PAW files and cutoffs of up to 260 eV on a coarser mesh, and by a remainder that is fitted to higher cutoffs in small cells, changes it by +0.03 eV. The numerical error is about ±0.06 eV, mostly from the basis."]}, "run_times": {"this_property": ["G₀W₀@r²SCAN quasiparticle energies with their ground state, 7 runs (8 atoms): from 10 s (2 k-points, 456 bands, 100 eV screening cutoff) to 45 s (2 k-points, 1,798 bands, 260 eV screening cutoff) on 4 vCPUs, summing to 3.2 min.", "r²SCAN single point with band energies (8 atoms, 54 k-points, bands at 8 k-points): 6 s on 4 vCPUs (AMD EPYC).", "r²SCAN+SOC single point with band energies (8 atoms, 54 k-points, with a search for the band edges over many further k-points): 8 s on 16 vCPUs (AMD EPYC).", "Together these used 15 vCPU-minutes."]}}